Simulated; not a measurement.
{"formula": "YMgRh4Ga2", "space_group": "P4/mmm", "property": "relaxed structure and formation energy", "method": {"name": "r²SCAN", "program": "dft", "known_error": "On alloys and other crystals with few anions or none in our tests, it missed measured formation enthalpies by 0.05 eV per atom and volumes by 1.5% on average. Its competing phases and elements may have used any of our builds. Put on one zero, their energies agreed within 0.13 meV per atom in nine of ten, but about one magnetic run in fifty ended in another state."}, "notes": ["A learned potential took the relaxation's first steps, and DFT finished it. No distortion of lower symmetry was looked for, except any that an order of spins or orbitals brings, so the crystal may be unstable against one.", "The hull is built from a list of measured and predicted phases of these elements, in the same method. Most of those were relaxed by a learned potential and then loosely by DFT, which in a few left the potential's cell as it was.", "In our tests the cohesive energies of 22 transition metals missed by 0.4 eV per atom on average, and a compound carries its elements' errors in proportion.", "The states at the Fermi level are averaged over about 0.1 eV.", "A label such as Ga1 counts that element's sites, in the structure's order.", "The formation energy is relative to hcp Y (ferromagnetic in r²SCAN, unlike the real metal; the moments lower that metal by about 40 meV per Y atom), hcp Mg, fcc Rh and α-Ga.", "Our list of phases has no other structure of this formula, so none was compared."], "values": {"formation_energy_eV_per_atom": -0.779, "energy_above_hull_meV_per_atom": 34, "cohesive_energy_eV_per_atom": 4.94, "band_gap_eV": 0.0, "states_at_fermi_level_per_eV_per_atom": 0.26, "unenhanced_sommerfeld_coefficient_mJ_per_K2_per_mol_of_atoms": 0.61, "density_g_per_cm3": 9.09, "volume_Å3_per_atom": 15.17, "magnetic_order": "none", "dimensions_of_bonding": 3, "is_polar": false, "nearest_neighbours_Å": {"Mg–Rh": 2.65, "Rh–Ga": 2.65, "Y–Rh": 2.76}, "neighbours": {"Y": "8 Rh at 2.76 Å and 6 Ga (4 at 3.11 and 2 at 3.14 Å)", "Mg": "8 Rh at 2.65 Å and 6 Ga (4 at 3.11 and 2 at 3.14 Å)", "Rh": "2 Mg at 2.65 Å, 4 Ga (2 at 2.65 and 2 at 2.76 Å), 2 Y at 2.76 Å and 5 Rh (1 at 2.94 and 4 at 3.11 Å)", "Ga1": "8 Rh at 2.65 Å, 4 Mg at 3.11 Å and 2 Y at 3.14 Å", "Ga2": "8 Rh at 2.76 Å, 4 Y at 3.11 Å and 2 Mg at 3.14 Å"}, "lowest_mixture_of_other_formulas": [{"formula": "MgRh3Ga2", "space_group": "P-3m1", "share_of_atoms": 0.375, "formation_energy_eV_per_atom": -0.778, "structure_is_by_analogy": true}, {"formula": "Y2Rh3Ga", "space_group": "R-3m", "share_of_atoms": 0.375, "formation_energy_eV_per_atom": -0.904, "structure_is_from": "OQMD"}, {"formula": "MgRh2Ga", "space_group": "Fm-3m", "share_of_atoms": 0.25, "formation_energy_eV_per_atom": -0.731, "structure_is_from": "the Materials Project"}], "energy_above_that_mixture_meV_per_atom": 34}, "structure": {"cell": {"a": 4.399, "c": 6.272}, "sites": [["Y", "1a", 0, 0, 0], ["Mg", "1d", 0.5, 0.5, 0.5], ["Rh", "4i", 0, 0.5, 0.2653], ["Ga", "1b", 0, 0, 0.5], ["Ga", "1c", 0.5, 0.5, 0]], "relaxed_in": "r²SCAN", "before_relaxation": {"source": "a calculated one from the Open Quantum Materials Database", "space_group": "P4/mmm", "cell": {"a": 4.44, "c": 6.318}, "sites": [["Y", "1a", 0, 0, 0], ["Mg", "1d", 0.5, 0.5, 0.5], ["Rh", "4i", 0, 0.5, 0.2646], ["Ga", "1b", 0, 0, 0.5], ["Ga", "1c", 0.5, 0.5, 0]]}}, "notes_on_the_results": {"notes": ["No lower state came from starting with parallel spins."]}, "run_times": {"relaxation_and_ground_state": ["The learned potential PET-MAD, first guess at the structure, which DFT may not use (8 atoms): 9 s on 4 vCPUs (AMD EPYC).", "r²SCAN single point, 5 runs (8 atoms): from 6 s (256 k-points, light settings) to 14 s (720 k-points) on 4 vCPUs (AMD EPYC), summing to 53 s.", "r²SCAN relaxation (8 atoms, 294 k-points, 4 steps): 14 s on 4 vCPUs (AMD EPYC).", "r²SCAN single point with band energies (8 atoms, 392 k-points, bands at 186 k-points): 16 s on 4 vCPUs (AMD EPYC).", "Together these used 6.1 vCPU-minutes."]}}